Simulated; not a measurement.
{"formula": "La5PdIn2", "space_group": "Pbam", "property": "optical response and colour of a metal", "method": {"name": "r²SCAN", "program": "dft", "known_error": "In our tests on 21 metals, its reflectance near 633 nm missed the measured one by 4 percentage points in the median, but by 19 to 28 in copper, TiN and AuAl₂, and in an earlier test by 38 in VN."}, "notes": ["The spectrum is that of independent particles, without local fields or spin–orbit coupling. The free electrons' damping isn't calculated, but taken as 0.1 eV. The transitions between bands are smeared by 0.1 eV, and their lifetimes, which would smooth peaks and dips, are left out.", "A reflectance is a flat surface's at normal incidence, and the colour is that of its mirror reflection in daylight. They and ε are means over polarisations. The film is free-standing and has that mean ε, and the sunlight is AM1.5G. The sphere is far smaller than the wavelength, and a value for a range is a mean over photon energy.", "r²SCAN misplaces the f levels of La, so the transitions from or to them are unreliable.", "The lowest plasmon is taken as the first energy at which ε₁ rises through zero with an ε₂ under 2, or under 5 if that zero is sharp. The strongest peak of energy loss can lie far higher. Over 8 eV ε₁ often grazes zero, so the plasmon can be many eV wide, and another zero could have counted. Its energy hasn't been tested against measurement."], "values": {"unscreened_plasma_energy_of_free_electrons_eV": 1.91, "least_unscreened_plasma_energy_over_polarisations_eV": 1.81, "polarisation_of_plasmon_and_onset": "none, as they are those of the mean ε", "lowest_plasmon_eV": 11.28, "interband_onset_eV": null, "reflectance_percent": {"450 nm": 51, "550 nm": 56, "633 nm": 56, "650 nm": 57}, "permittivity_at_633_nm": {"ε1": -3.9, "ε2": 17}, "interband_ε2": {"0.5 eV": 75, "0.75 eV": 57, "1 eV": 38, "1.25 eV": 30, "1.5 eV": 24, "2 eV": 17, "3 eV": 8.3, "5 eV": 6.1}, "plasmonic_quality_−ε1/ε2_at_633_nm": 0.23, "colour_CIELAB": {"L*": 79, "a*": -3, "b*": 5, "C*": 5}, "sunlight_absorbed_by_an_opaque_piece_percent": 41, "daylight_through_a_10_nm_film_percent": 28, "width_of_hyperbolic_range_eV": 0.0, "absorption_of_a_small_sphere_in_water_um2_per_um3": {"400 to 700 nm": 22, "700 to 1350 nm": 5.5}, "mean_interband_ε2_from_800_to_2500_nm": 43}, "structure": {"cell": {"a": 7.528, "b": 13.227, "c": 5.138}, "sites": [["La", "2a", 0, 0, 0], ["La", "4g", 0.1209, 0.2904, 0], ["La", "4h", 0.1778, 0.5808, 0.5], ["Pd", "2c", 0, 0.5, 0], ["In", "4h", 0.1042, 0.8402, 0.5]], "relaxed_in": "r²SCAN", "starting_structure": "a calculated one from the Alexandria database"}, "ground_state": {"method": "r²SCAN", "program": "dft", "energy_above_hull_meV_per_atom": 31, "magnetic_order": "none"}, "notes_on_the_results": {"notes": ["The free electrons' plasma energy is 1.91 eV (2.0 along a, 1.8 along b and 1.9 along c). The mean ε₁ first rises through zero at 0.29 eV, but with an ε₂ of 119 that is too damped to count as a plasmon. The lowest zero that is sharp, or has little loss, is the plasmon at 11.28 eV.", "The mean ε₂ of the transitions between bands is already over 1 at 0.3 eV, the lowest energy that is looked at, so no onset is given. A clear window, in which it stays under 1 just above the plasmon, is looked for only where the plasmon lies under 5 eV.", "At 633 nm, depending on the polarisation, it reflects 58% along a, 56% along b and 53% along c, a contrast of 5 points.", "The absorption of a small sphere of it in water has no strong, clear peak between 0.5 and 5 eV, but rises to 76 μm² per μm³ by 5 eV. The sphere's plasmon needs ε₁ near −3.5 and a small ε₂.", "From 3.00 eV to 3.96 eV, ε₁ is negative for one polarisation and positive for another, and that is the widest of several such stretches. But to count as hyperbolic it has to be larger in size than ε₂ in both, and no such range is 0.05 eV wide. Within that stretch it comes nearest at 3.56 eV, where ε is −1.9 + 8.2i along a, 1.0 + 8.4i along b and 0.64 + 9.3i along c."]}, "run_times": {"this_property": ["r²SCAN single point with independent-particle optics (16 atoms, 126 k-points, 63-point k-mesh for the optics, 367 bands, k·p interpolation between the k-points): 2.0 min on 16 vCPUs (AMD EPYC)."]}}